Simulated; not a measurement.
{"formula": "K2LaNb5O15", "space_group": "P4/mbm", "property": "Bader charges", "method": {"name": "r²SCAN, with Bader's analysis of the density", "program": "our DFT code", "known_error": "In our tests on over 100 crystals, our DFT code's and VASP's mean charges of an element differed by 0.01 e in the median, and by about 0.3 e at most, in perchlorates, where our DFT code's match a calculation with all the electrons."}, "notes": ["Sites are numbered by element in the order of the structure's list, and are given only where an element's atoms differ by 0.05 e or more.", "A Bader charge is not an oxidation state: in a salt it's usually smaller, and in an alloy it also counts how the atoms share the space.", "Our own script averages the atoms' charges, and gives any maximum of the density on a bond between two like atoms of a non-metal or metalloid to those atoms.", "The remaining notes are on the crystal's structure and ground state.", "The gap in r²SCAN is typically 20 to 30% too narrow, by our tests."], "values": {"mean_charges_e": {"K": 0.88, "La": 2.19, "Nb": 2.92, "O": -1.24}, "charges_of_unlike_sites_e": {"O1": -1.19, "O2": -1.23, "O3": -1.24, "O4": -1.2, "O5": -1.29}, "mean_basin_volumes_Å3": {"K": 18.9, "La": 16.9, "Nb": 8.9, "O": 14.2}}, "structure": {"cell": {"a": 12.624, "c": 3.919}, "sites": [["K", "4g", 0.1709, 0.6709, 0], ["La", "2a", 0, 0, 0], ["Nb", "2c", 0, 0.5, 0.5], ["Nb", "8j", 0.0762, 0.2146, 0.5], ["O", "2d", 0, 0.5, 0], ["O", "4h", 0.2839, 0.7839, 0.5], ["O", "8i", 0.0789, 0.1936, 0], ["O", "8j", 0.0016, 0.6571, 0.5], ["O", "8j", 0.0606, 0.8664, 0.5]], "relaxed_in": "r²SCAN", "starting_structure": "a calculated one from the Materials Project"}, "ground_state": {"method": "r²SCAN", "program": "our DFT code", "energy_above_hull_meV_per_atom": 0, "magnetic_order": "none"}, "run_times": {"this_property": ["Our DFT code, r²SCAN single point with Bader charges (46 atoms, 90 k-points): 27 s on 16 vCPUs (AMD EPYC)."]}}